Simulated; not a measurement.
{"formula": "Tl2CdSnS4", "space_group": "I-42m", "property": "orbital make-up of the electronic states", "method": {"name": "r²SCAN+rVV10, with Löwdin's projections of the states", "program": "our DFT code", "known_error": "In our tests on 61 crystals, our DFT code and VASP agreed within 0.05 eV on a centre and 1 point on a share nine times in ten, but another choice of orbitals often changes a share by 10 to 60% of itself, and typically moves a centre by 0.1 eV, or by 0.3 for an early metal's d and 0.7 for a metal's p."}, "notes": ["Our DFT code projects the states on free atoms' orbitals, made orthogonal by Löwdin's method, and our own script averages over energy, so counts and shares are approximate.", "A shell's centre is the mean energy of the middle 80% of its filled states, over all its element's atoms, and its marks are the means around their 10% and 90% points. Its count includes its share of the bonds, so a formally empty shell has one too.", "In our tests against measurement (in arXiv:1505.05245 and arXiv:2007.11150), r²SCAN put the d states of Zn and Cd 1.6 to 3.2 eV too high.", "Energies are from the valence-band top, and states are counted down to −17 eV. A shell may have gaps between its marks, so its centre is a mean and needn't be a level. Weight in a distant band can pull a mark far out, and the centre too.", "The shares of the highest filled and the lowest empty state are means over any states that are degenerate with them. Those within 0.3 eV can differ, since a flatter band nearby can outweigh that state.", "The rest of the states lies in shells that aren't named, such as most elements' outer s, or in no orbital, as between the atoms. Most metals' empty p shells aren't projected on, so their neighbours' counts and shares take in part of that weight.", "These states are calculated without spin–orbit coupling, which would split Sn 5p and Tl 6p.", "The remaining notes are on the crystal's structure and ground state.", "Without spin–orbit coupling, a narrow gap in r²SCAN+rVV10 of a compound of Sb, Te, Hg or Tl can be too wide as well as too narrow.", "With spin–orbit coupling a gap in r²SCAN+rVV10 is usually too narrow, so it needn't be nearer the real one than the gap without."], "structure": {"cell": {"a": 7.781, "c": 6.697}, "sites": [["Tl", "4c", 0, 0.5, 0], ["Cd", "2a", 0, 0, 0], ["Sn", "2b", 0, 0, 0.5], ["S", "8i", 0.1687, 0.1687, 0.2688]], "relaxed_in": "r²SCAN+rVV10", "starting_structure": "a calculated one, made by putting other elements into a structure from the Materials Project or the Crystallography Open Database and relaxing it with the learned potential PET-OMat"}, "values": {"filled_shells": {"Tl 6s": {"electrons_per_atom": 1.8, "centre_eV": -4.43, "lower_mark_eV": -6.4, "upper_mark_eV": -1.1}, "Tl 6p": {"electrons_per_atom": 1.0, "centre_eV": null, "lower_mark_eV": null, "upper_mark_eV": -1.8}, "Cd 4d": {"electrons_per_atom": 10.0, "centre_eV": -8.29, "lower_mark_eV": -8.4, "upper_mark_eV": -8.0}, "Sn 5s": {"electrons_per_atom": 1.2, "centre_eV": -8.61, "lower_mark_eV": -13.7, "upper_mark_eV": -6.2}, "Sn 5p": {"electrons_per_atom": 2.0, "centre_eV": null, "lower_mark_eV": null, "upper_mark_eV": -2.7}, "S 3p": {"electrons_per_atom": 4.7, "centre_eV": -2.47, "lower_mark_eV": -5.4, "upper_mark_eV": -1.1}}, "shares_within_0.3_eV_of_the_valence_band_top_percent": {"S 3p": 71, "Tl 6s": 26, "Tl 6p": 1, "the rest": 2}, "shares_within_0.3_eV_of_the_conduction_band_bottom_percent": {"Tl 6p": 73, "S 3p": 6, "Sn 5p": 3, "Sn 5s": 1, "Tl 6s": 1, "the rest": 15}, "shares_of_the_highest_filled_state_percent": {"S 3p": 71, "Tl 6s": 27, "the rest": 2}, "shares_of_the_lowest_empty_state_percent": {"Tl 6p": 79, "Sn 5p": 3, "S 3p": 2, "the rest": 16}}, "ground_state": {"method": "r²SCAN+rVV10", "program": "our DFT code", "energy_above_hull_meV_per_atom": 7, "magnetic_order": "none"}, "notes_on_the_results": {"notes": ["Part of Tl 6p lies far down, among the s bands, which pull its lower mark down to −13.0 eV, and can pull its centre too, which comes out at −4.95 eV, so neither is given as a value.", "Part of Sn 5p lies far down, among the s bands, which pull its lower mark down to −12.8 eV, and can pull its centre too, which comes out at −6.25 eV, so neither is given as a value."]}, "run_times": {"this_property": ["Our DFT code, r²SCAN+rVV10 single point with density of states (8 atoms, 5×5×5 k-mesh, 11×11×11 k-mesh for the density of states): 11 s on 16 vCPUs (AMD EPYC)."]}}